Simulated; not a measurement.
{"formula": "La2Sc3Rh2", "space_group": "C2/m", "property": "orbital make-up of the electronic states", "method": {"name": "r²SCAN, with Löwdin's projections of the states", "program": "our DFT code", "known_error": "In our tests on 61 crystals, our DFT code and VASP agreed within 0.05 eV on a centre and 1 point on a share nine times in ten, but another choice of orbitals often changes a share by 10 to 60% of itself, and typically moves a centre by 0.1 eV, or by 0.3 for an early metal's d and 0.7 for a metal's p."}, "notes": ["Our DFT code projects the states on free atoms' orbitals, made orthogonal by Löwdin's method, and our own script averages over energy, so counts and shares are approximate.", "A shell's centre is the mean energy of the middle 80% of its filled states, over all its element's atoms, and its marks are the means around their 10% and 90% points. Its count includes its share of the bonds, so a formally empty shell has one too.", "Energies are from the Fermi level, and states are counted down to −12 eV, or −17 for La 5d and Sc 3d. A shell may have gaps between its marks, so its centre is a mean and needn't be a level. Weight in a distant band can pull a mark far out, and the centre too.", "Densities of states are of both spins, and are converged to about 5%, except beside narrow peaks and in dips. Those at the Fermi level are averaged over about 0.1 eV, so beside a steep edge they take in its tail.", "The rest of the states lies in shells that aren't named, such as most elements' outer s, or in no orbital, as between the atoms. Most metals' empty p shells aren't projected on, so their neighbours' counts and shares take in part of that weight.", "The d shells of La and Sc are wide enough to take in part of the neighbours' states, so their weight in the filled states and at the Fermi level can be too high.", "The f shell of La is empty in the free atom, so its count is mixed in from other states, and its weight in the filled states and at the Fermi level depends much on the projection."], "caution": "The crystal's structure or ground state is in some doubt; see the notes after the results.", "values": {"filled_shells": {"La 5d": {"electrons_per_atom": 2.4, "centre_eV": -1.56, "lower_mark_eV": -3.4, "upper_mark_eV": -0.2}, "La 4f": {"electrons_per_atom": 0.1, "centre_eV": -1.52, "lower_mark_eV": -3.1, "upper_mark_eV": -0.1}, "Sc 3d": {"electrons_per_atom": 1.7, "centre_eV": -1.75, "lower_mark_eV": -3.3, "upper_mark_eV": -0.2}, "Rh 4d": {"electrons_per_atom": 8.4, "centre_eV": -2.82, "lower_mark_eV": -3.4, "upper_mark_eV": -2.0}}, "states_at_the_fermi_level_per_eV_per_atom": 0.97, "mean_states_per_eV_per_atom_in_ranges_from_the_fermi_level": {"−1.5 to 0 eV": 0.75, "−0.3 to 0 eV": 0.87, "0 to 0.3 eV": 1.19, "0 to 1.5 eV": 1.3}, "shares_at_the_fermi_level_percent": {"La 5d": 38, "Sc 3d": 38, "Rh 4d": 6, "La 4f": 4, "the rest": 15}, "states_at_the_fermi_level_per_eV_per_atom_of_its_element": {"La 5d": 1.3, "La 4f": 0.12, "Sc 3d": 0.85, "Rh 4d": 0.19}}, "structure": {"cell": {"a": 12.036, "b": 3.715, "c": 8.702, "beta": 118.33}, "sites": [["La", "4i", 0.3434, 0, 0.2067], ["Sc", "2a", 0, 0, 0], ["Sc", "4i", 0.1255, 0, 0.4267], ["Rh", "4i", 0.3351, 0, 0.7574]], "relaxed_in": "r²SCAN", "starting_structure": "a calculated one from the Alexandria database"}, "ground_state": {"method": "r²SCAN", "program": "our DFT code", "energy_above_hull_meV_per_atom": 68, "magnetic_order": "ferromagnetic", "kind_of_order_is_decided_in_this_method": false}, "notes_on_the_results": {"notes": ["Within 1.5 eV of the Fermi level the density of states, per eV and atom and averaged over about 0.1 eV, is highest (1.56) at +1.20 eV. Within 1.5 eV of the Fermi level it is lowest (0.48) at −0.90 eV.", "The remaining notes are on the crystal's structure and ground state.", "The magnetic order is undecided, since the lowest states are too close to rank with confidence. DFT often gives a metal weak moments that the real one lacks, so this one's may not be real."]}, "run_times": {"this_property": ["Our DFT code, r²SCAN single point with density of states, 2 runs (7 atoms, 19×19×19 k-mesh for the density of states, spin-polarised): 5.9 min (11×11×11 k-mesh) and 11 min (16×16×16 k-mesh) on 16 vCPUs (AMD EPYC)."]}}